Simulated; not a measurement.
{"formula": "TiWB", "space_group": "Fmmm", "property": "orbital make-up of the electronic states", "method": {"name": "r²SCAN, with Löwdin's projections of the states", "program": "our DFT code", "known_error": "In our tests on 61 crystals, our DFT code and VASP agreed within 0.05 eV on a centre and 1 point on a share nine times in ten, but another choice of orbitals often changes a share by 10 to 60% of itself, and typically moves a centre by 0.1 eV, or by 0.3 for an early metal's d and 0.7 for a metal's p."}, "notes": ["Our DFT code projects the states on free atoms' orbitals, made orthogonal by Löwdin's method, and our own script averages over energy, so counts and shares are approximate.", "A shell's centre is the mean energy of the middle 80% of its filled states, over all its element's atoms, and its marks are the means around their 10% and 90% points. Its count includes its share of the bonds, so a formally empty shell has one too.", "Energies are from the Fermi level, and states are counted down to −17 eV. A shell may have gaps between its marks, so its centre is a mean and needn't be a level. Weight in a distant band can pull a mark far out, and the centre too.", "Densities of states are of both spins, and are converged to about 5%, except beside narrow peaks and in dips. Those at the Fermi level are averaged over about 0.1 eV, so beside a steep edge they take in its tail.", "The rest of the states lies in shells that aren't named, such as most elements' outer s, or in no orbital, as between the atoms. Most metals' empty p shells aren't projected on, so their neighbours' counts and shares take in part of that weight.", "These states are calculated without spin–orbit coupling, which would split W 5d."], "structure": {"cell": {"a": 4.666, "b": 7.786, "c": 8.068}, "sites": [["Ti", "8h", 0, 0.1688, 0], ["W", "8i", 0, 0, 0.3363], ["B", "8f", 0.25, 0.25, 0.25]], "relaxed_in": "r²SCAN", "starting_structure": "a calculated one from the Alexandria database"}, "values": {"filled_shells": {"Ti 3d": {"electrons_per_atom": 2.9, "centre_eV": -2.0, "lower_mark_eV": -5.2, "upper_mark_eV": -0.4}, "W 5d": {"electrons_per_atom": 4.9, "centre_eV": -2.95, "lower_mark_eV": -5.8, "upper_mark_eV": -1.1}, "B 2p": {"electrons_per_atom": 2.6, "centre_eV": -3.61, "lower_mark_eV": -7.0, "upper_mark_eV": -1.5}}, "states_at_the_fermi_level_per_eV_per_atom": 0.6, "mean_states_per_eV_per_atom_in_ranges_from_the_fermi_level": {"−1.5 to 0 eV": 0.51, "−0.3 to 0 eV": 0.55, "0 to 0.3 eV": 0.57, "0 to 1.5 eV": 0.54}, "shares_at_the_fermi_level_percent": {"Ti 3d": 52, "W 5d": 35, "B 2p": 5, "the rest": 8}, "states_at_the_fermi_level_per_eV_per_atom_of_its_element": {"Ti 3d": 0.94, "W 5d": 0.63, "B 2p": 0.09}}, "ground_state": {"method": "r²SCAN", "program": "our DFT code", "energy_above_hull_meV_per_atom": 80, "magnetic_order": "none"}, "notes_on_the_results": {"notes": ["Within 1.5 eV of the Fermi level the density of states, per eV and atom and averaged over about 0.1 eV, is highest (0.78) at the lower end of that range. Within 1.5 eV of the Fermi level it is lowest (0.31) at −0.55 eV.", "The remaining notes are on the crystal's structure and ground state.", "Another structure of this formula, one from Alexandria in space group Cmcm, lies 73 meV per atom below the crystal."]}, "run_times": {"this_property": ["Our DFT code, r²SCAN single point with density of states (6 atoms, 10×10×10 k-mesh, 18×18×18 k-mesh for the density of states): 25 s on 16 vCPUs (Intel Xeon)."]}}